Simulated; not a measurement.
{"formula": "Rb3PmSm2S6", "space_group": "C2/m", "property": "Bader charges", "method": {"name": "r²SCAN+rVV10, with Bader's analysis of the density", "program": "our DFT code", "known_error": "In our tests on ten compounds of lanthanides with 4f in the core, our DFT code's charge on the lanthanide was 0.03 to 0.08 e higher than VASP's, and no other element's differed by more."}, "notes": ["A Bader charge is not an oxidation state: in a salt it's usually smaller, and in an alloy it also counts how the atoms share the space.", "Our own script averages the atoms' charges, and gives any maximum of the density on a bond between two like atoms of a non-metal or metalloid to those atoms.", "The remaining notes are on the crystal's structure and ground state.", "Pm and Sm are calculated as trivalent, with their 4f electrons held in the core, so those moments and levels are left out. Their PAW files are pslibrary's, regenerated with an added f projector that was set by agreement with VASP.", "Sm's empty 4f level may really lie below the conduction band, and narrow the gap.", "The gap in r²SCAN+rVV10 is usually too narrow, unless a real 4f level lies inside it."], "values": {"mean_charges_e": {"Rb": 0.8, "Pm": 1.96, "Sm": 1.96, "S": -1.38}, "mean_basin_volumes_Å3": {"Rb": 27.6, "Pm": 18.6, "Sm": 18.0, "S": 33.7}}, "structure": {"cell": {"a": 7.174, "b": 12.426, "c": 7.991, "beta": 107.42}, "sites": [["Rb", "2a", 0, 0, 0], ["Rb", "4g", 0, 0.3336, 0], ["Pm", "2d", 0, 0.5, 0.5], ["Sm", "4h", 0, 0.1666, 0.5], ["S", "4i", 0.2311, 0, 0.6981], ["S", "8j", 0.2335, 0.3326, 0.698]], "relaxed_in": "r²SCAN+rVV10", "starting_structure": "a calculated one from the Alexandria database"}, "ground_state": {"method": "r²SCAN+rVV10", "program": "our DFT code", "energy_above_hull_meV_per_atom": 0, "magnetic_order_without_4f_moments": "none"}, "repeats": [{"of": "Bader's analysis", "report": ["The program critic2 divided VASP's r²SCAN+rVV10 density of our DFT code's structure among the atoms by Bader's method.", "Bader charges, in e, as each element's mean: Rb +0.80, Pm +1.91, Sm +1.90 and S −1.35.", "The f projector that our DFT code uses for Pm and Sm was set by agreement with VASP, so the two codes aren't wholly independent here."]}], "run_times": {"this_property": ["Our DFT code, r²SCAN+rVV10 single point with Bader charges (12 atoms, 108 k-points): 15 s on 16 vCPUs (Intel Xeon)."]}}